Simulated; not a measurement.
{"material": "amorphous La₆₁Al₃₉ oxynitride with 49% N", "nominal_atomic_percent": {"Al": 17.69, "La": 27.67, "N": 26.78, "O": 27.87}, "how_its_cells_were_made": "The learned potential PET-MAD-S 1.6 cooled 6 melts of about 97 atoms (starting temperature 3400 to 3900 K) at 75 to 86 K/ps, with its pressure corrected to DFT's, to 45% of their starting temperature, and then to 300 K in a few ps. VASP, in r²SCAN+rVV10 without spin, then relaxed each glass's atoms and volume at 0 K. Springs kept the hot anions from pairing. So fast a quench leaves more disorder than a real glass has, and the composition may really crystallise or unmix.", "cell": "Number 2 of 6. One cell's values scatter about the glass's.", "atoms_in_the_cell": {"Al": 17, "La": 27, "N": 26, "O": 27}, "structure": {"method": "A learned potential's quench, last relaxed in r²SCAN+rVV10 by our DFT code.", "cubic_cell_side_angstrom": 11.515, "positions_angstrom": {"Al": [[8.67, 1.42, 7.46], [10.22, 4.09, 1.47], [3.33, 4.02, 5.12], [3.87, 4.47, 2.55], [6.33, 6.54, 10.07], [1.17, 6.46, 1.63], [8.98, 4.84, 6.71], [3.36, 8.09, 7.64], [8.24, 7.12, 7.72], [2.75, 11.4, 1.15], [3.07, 6.43, 4.14], [11.25, 1.08, 9.01], [11.37, 1.2, 6.13], [4.57, 10.34, 10.13], [4.57, 2.82, 11.42], [3.79, 1.59, 2.94], [6.05, 0.8, 9.53]], "La": [[7.43, 8.33, 0.83], [3.16, 5.88, 10.48], [9.1, 2.42, 3.83], [0.63, 6.26, 7.16], [10.25, 5.97, 10.52], [6.2, 0.47, 1.3], [6.17, 7.37, 4.47], [8.48, 10.5, 3.86], [5.68, 1.85, 6.0], [8.86, 10.32, 9.72], [4.02, 8.23, 1.43], [10.56, 9.83, 6.8], [1.35, 8.96, 4.61], [2.12, 3.4, 8.35], [0.53, 4.3, 3.86], [6.23, 9.61, 7.49], [7.09, 4.78, 1.31], [7.83, 3.59, 9.59], [5.15, 5.59, 7.31], [1.52, 2.9, 0.52], [1.48, 9.59, 10.53], [0.62, 0.57, 3.22], [2.57, 11.32, 7.49], [9.85, 1.39, 0.28], [11.0, 9.07, 1.61], [4.66, 10.41, 4.21], [9.59, 6.65, 4.19]], "N": [[0.79, 1.65, 7.62], [8.47, 0.64, 2.19], [7.81, 6.24, 6.0], [9.25, 5.66, 8.37], [10.99, 2.46, 2.03], [1.66, 7.68, 0.35], [7.77, 6.3, 11.16], [9.57, 0.54, 6.09], [9.23, 3.76, 11.46], [6.21, 2.13, 10.79], [3.13, 6.39, 8.25], [4.04, 3.35, 6.63], [2.06, 5.43, 5.34], [6.45, 10.55, 10.22], [9.17, 4.59, 2.94], [5.48, 1.23, 3.68], [3.55, 10.14, 0.08], [2.87, 11.4, 3.04], [4.74, 4.29, 1.03], [9.41, 1.3, 9.17], [3.48, 8.15, 3.88], [0.85, 11.01, 0.92], [0.24, 5.03, 1.1], [2.88, 3.14, 3.5], [3.67, 1.55, 1.03], [8.7, 8.96, 7.88]], "O": [[5.69, 5.0, 9.45], [5.06, 7.37, 11.0], [1.88, 8.83, 6.98], [0.93, 11.29, 5.66], [8.83, 8.45, 2.75], [4.54, 11.34, 6.35], [6.62, 7.33, 8.51], [11.03, 7.82, 5.75], [10.5, 4.94, 5.75], [2.67, 5.84, 2.45], [6.83, 9.54, 5.22], [3.79, 9.37, 8.82], [9.7, 8.78, 11.26], [0.47, 1.82, 10.42], [4.32, 0.4, 9.19], [6.95, 0.9, 7.93], [0.78, 5.15, 9.27], [0.33, 7.24, 3.02], [11.36, 2.3, 4.79], [4.5, 5.24, 4.19], [6.36, 6.82, 2.3], [11.45, 10.74, 8.93], [3.23, 3.41, 10.34], [4.76, 7.98, 6.53], [10.87, 10.13, 3.7], [5.99, 9.78, 2.27], [8.26, 3.15, 6.88]]}}, "density": {"method": "The volume that VASP's r²SCAN+rVV10 gave after the learned potential's quench.", "known_error": "It was 4% from the measured density (root mean square) in 45 oxide glasses and dense films.", "g_per_cm3": 5.44}, "thermal_conductivity": {"method": "Calculated by the harmonic theory of Allen and Feldman, in r²SCAN+rVV10 without spin, by our plane-wave PAW DFT code. That relaxed the cell's atoms again at its volume, to 0.003 eV/Å, and found its force constants by perturbation theory, at 500 eV and Γ. They were interpolated to 4×4×4 wavevectors, with the long-ranged forces of the Born charges. A mode's diffusivity sums its couplings to the others by the heat flux, and we gave that sum's delta function a Gaussian's standard deviation of 1.1 meV, which is four spacings of the lower half of the modes. The modes have Bose–Einstein statistics, and the structure is frozen at every temperature. Anharmonicity, the long free paths of sound waves, any electrons' heat and a film's interfaces are left out.", "known_error": "It usually reads low, and it failed its check on films. For about 55 bulk oxide glasses at room temperature, it gave a median 0.8 of the measured value, and 0.65 to 1.1 for eight in ten. About a quarter of those were measured as diffusivities, which we multiplied by our own heat capacities. For 19 oxide and nitride films the median was 0.8 too, but that range was 0.5 to 1.6, and it predicted the changes between one laboratory's films no better than assuming none. In–Zn and In–Ga–Zn oxides read 0.45 to 0.75, and no oxide of Hf or Zr could be checked. Other temperatures are nearly unchecked, and the cold values can be much lower still, as Si₃N₄'s was at 100 K.", "at_300_k_w_per_m_k": 0.715, "along_x_y_and_z_at_300_k_w_per_m_k": [0.662, 0.731, 0.752], "by_temperature_w_per_m_k": {"100 K": 0.366, "150 K": 0.502, "200 K": 0.6, "250 K": 0.668, "300 K": 0.715, "400 K": 0.772, "500 K": 0.803, "600 K": 0.822}}, "dielectric_response": {"method": "Perturbation theory in r²SCAN+rVV10 by our DFT code, on a shifted 2×2×2 mesh, with the ions' part from the harmonic modes at Γ. One soft mode can dominate that part in a cell.", "known_error": "These weren't themselves checked against measurements. In 356 oxide cells both constants were a median 2% above those of a method in VASP, whose static constant erred by about 25% against measured oxides. That one was 1.6 to 1.8 times too high for five of nine films with much La or Zr, and only 0.4 to 0.6 of the four highest measured constants, those of Nb₂O₅, SrTa₂O₆, LaLuO₃ and a bismuth borate.", "electronic_dielectric_constant": 5.15, "static_dielectric_constant": 24.6, "mean_born_charges_e": {"Al": 2.46, "La": 3.98, "N": -3.04, "O": -2.6}}, "run_times": ["r²SCAN+rVV10 relaxation, perturbation theory with a field and Allen–Feldman sums in our DFT code (97 atoms): 527 s on 16 vCPUs (AMD EPYC)."]}